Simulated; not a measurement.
{"material": "amorphous Sb₃₁Ge₂₀S₄₉", "family": "infrared chalcogenide glasses", "design": {"base": "S", "second": "Sb", "second_percent": 31, "third": "Ge", "third_percent": 20, "fourth": null, "fourth_percent": 0}, "nominal_atomic_percent": {"Ge": 20.0, "S": 49.0, "Sb": 31.0}, "method": "One cell of this glass, which learned potentials quenched from the melt and DFT then relaxed. One cell's values scatter about the glass's. The melts were cooled under a load, which was chosen to bring six trial glasses near their measured densities. So fast a quench leaves more disorder than a real glass has, and the composition may really crystallise or unmix. VASP then calculated the cells in r²SCAN+rVV10 at one k-point, without spin. A cell counts as relaxed if no force is over 0.15 eV/Å. A learned potential proposes how the ions follow a strain or a field, and directions in which it slides are pinned. That can leave one cell's modulus a fifth too high. The moduli are Voigt's averages, an upper bound. Neighbours are counted within 0.4 Å of the sum of their covalent radii but not across four-membered rings, and their means are over the atoms. The mean bond length averages each kind of bond's median. The formation energy is from the elements' crystals and molecules, whose runs had their own cutoff and k-meshes, with no correction. The electrons' responses are plain r²SCAN's. The spectrum is of independent electrons on a finer mesh, with the empty bands raised by HSE06's shift. Tauc's line is fitted where α is 100,000 to 400,000 per cm. The index is at 1550 nm, from that spectrum alone. The index leaves out the defects' absorption, below the Tauc gap or under 0.25 eV in r²SCAN. A nearly gapless cell's index can be a fifth from the others'.", "check_against_measurements": {"summary": "Against measurements on chalcogenide films and glasses, this method's mean error, and its root-mean-square error in a change, were: density 3% low and 4% (32 cases, and 1 with no value); Young's modulus 14% low and 20% (32 cases); index 7% high and 11% (18 cases); dielectric constant κ 4% high and 24% (8 cases, and 2 with no value); Tauc gap 22% low and 29% (27 cases). Over amorphous materials of all sorts, they were 1% high and 2% for 50 bond lengths, and 1% high and 13% for 53 coordination numbers. Between like materials the Tauc gap did no better than predicting no change. There were too few cases to judge dielectric constant κ. No formation energy or thermal conductivity was compared.", "properties": {"density": {"bar": "met", "least_change_taken_as_resolved": "10%"}, "Young's modulus": {"bar": "missed, with an error in a change of 20%, against a bar of 13% and 44% for predicting no change", "least_change_taken_as_resolved": "22%"}, "refractive index": {"bar": "missed, with an error in a change of 11%, against a bar of 3.5% and 22% for predicting no change", "least_change_taken_as_resolved": "13%"}, "mean bond length": {"bar": "missed, with an error in a change of 2.7% among films, against a bar of 2% and 22% for predicting no change", "least_change_taken_as_resolved": "4%"}, "mean coordination number": {"bar": "missed, with an error in a change of 13% (15% among films), against a bar of 10% and 69% for predicting no change", "least_change_taken_as_resolved": "17%"}}, "failed": {"Tauc gap, between like materials": "an error in a change of 29%, against a bar of 9% and 24% for predicting no change"}}, "atoms_in_the_cell": {"Ge": 20, "S": 48, "Sb": 30}, "density_g_per_cm3": 4.094, "youngs_modulus_gpa": 23.161, "mean_coordination": 2.755, "mean_bond_length_angstrom": 2.469, "formation_energy_ev_per_atom": -0.152, "bulk_modulus_gpa": 17.333, "shear_modulus_gpa": 9.066, "failures": [], "structure_from_the_learned_potential": {"cubic_cell_side_angstrom": 13.874, "positions_angstrom": {"Ge": [[9.537, 8.589, 2.361], [3.491, 12.115, 11.061], [12.99, 0.68, 4.26], [7.251, 0.27, 3.77], [0.697, 4.893, 12.407], [11.54, 6.57, 4.331], [6.532, 10.755, 2.575], [3.382, 9.516, 4.378], [2.767, 7.279, 6.854], [5.379, 12.901, 2.765], [3.773, 13.311, 0.782], [7.366, 12.835, 10.514], [11.297, 4.446, 7.725], [0.031, 9.43, 5.882], [11.721, 6.888, 7.829], [11.353, 5.062, 13.747], [13.509, 13.268, 11.636], [2.59, 10.634, 8.163], [0.662, 4.933, 8.819], [8.343, 3.111, 13.793]], "S": [[10.023, 10.514, 1.162], [1.781, 4.083, 10.584], [7.318, 8.389, 13.704], [1.847, 3.771, 0.088], [9.08, 0.376, 2.473], [6.754, 2.199, 4.883], [12.743, 5.81, 1.438], [2.236, 1.193, 2.196], [8.086, 12.756, 5.388], [8.657, 1.439, 12.411], [2.354, 7.5, 4.705], [11.719, 8.804, 3.353], [7.912, 10.644, 10.746], [7.513, 4.801, 12.629], [1.25, 13.612, 13.094], [5.069, 2.53, 8.163], [3.278, 10.002, 10.235], [0.858, 0.595, 5.621], [0.915, 8.723, 1.977], [2.344, 5.146, 7.3], [13.33, 6.593, 9.538], [4.117, 4.426, 3.065], [12.817, 2.699, 3.261], [0.654, 7.105, 12.495], [12.516, 3.975, 12.175], [12.945, 13.21, 2.469], [7.93, 5.015, 7.991], [6.669, 2.565, 1.296], [1.347, 8.721, 7.863], [4.47, 6.528, 12.264], [8.754, 1.575, 7.938], [11.555, 13.488, 12.692], [10.633, 3.744, 5.733], [7.538, 5.858, 2.401], [13.295, 3.4, 7.78], [4.831, 7.862, 7.395], [10.298, 6.887, 13.048], [2.66, 11.419, 1.464], [13.728, 11.294, 10.631], [11.276, 0.208, 5.539], [12.459, 10.609, 7.3], [4.089, 12.806, 4.643], [4.794, 11.717, 12.919], [5.357, 12.759, 9.328], [10.172, 3.604, 1.085], [13.389, 0.928, 10.053], [9.733, 7.205, 5.754], [13.114, 7.177, 6.066]], "Sb": [[0.189, 12.192, 8.354], [4.567, 1.811, 12.233], [8.208, 9.683, 8.431], [2.544, 2.052, 4.487], [3.789, 0.836, 9.618], [5.693, 4.867, 1.136], [5.627, 8.765, 11.953], [12.628, 8.277, 1.016], [9.684, 6.599, 10.697], [6.524, 0.92, 6.959], [7.802, 10.787, 0.229], [0.014, 1.148, 0.955], [6.465, 3.405, 10.733], [10.909, 8.944, 9.341], [4.708, 5.572, 10.016], [8.549, 5.037, 5.593], [1.984, 11.723, 3.768], [7.953, 9.487, 4.437], [6.62, 13.74, 12.924], [10.126, 12.566, 3.94], [7.024, 7.37, 9.877], [10.994, 1.181, 10.87], [4.791, 10.22, 6.532], [9.479, 3.819, 9.572], [4.769, 8.828, 2.278], [6.25, 7.147, 4.073], [2.464, 7.839, 0.23], [9.494, 13.343, 8.945], [2.065, 5.294, 2.05], [0.535, 4.154, 4.427]]}}, "structure_relaxed_by_dft": {"cubic_cell_side_angstrom": 13.917, "positions_angstrom": {"Ge": [[9.624, 8.65, 2.291], [3.059, 12.186, 11.475], [13.138, 0.672, 4.426], [7.375, 0.376, 3.864], [0.749, 5.027, 12.507], [11.498, 6.622, 4.204], [6.588, 10.881, 2.595], [3.519, 9.555, 4.497], [2.666, 7.381, 7.001], [5.45, 13.04, 2.943], [3.761, 13.575, 1.098], [7.353, 12.828, 10.569], [11.323, 4.33, 7.676], [13.858, 9.371, 5.635], [11.734, 6.798, 7.774], [11.4, 5.167, 13.762], [13.516, 12.839, 11.461], [2.342, 10.858, 8.131], [0.594, 4.93, 8.946], [8.405, 3.088, 13.724]], "S": [[10.048, 10.603, 1.075], [1.842, 4.212, 10.673], [7.148, 8.485, 13.798], [1.868, 3.953, 0.196], [9.172, 0.386, 2.525], [6.832, 2.332, 4.872], [12.802, 5.878, 1.423], [2.529, 1.44, 2.497], [8.188, 12.861, 5.47], [8.796, 1.264, 12.544], [2.499, 7.534, 4.797], [11.834, 8.894, 3.315], [7.943, 10.61, 10.78], [7.559, 4.68, 12.454], [1.235, 12.368, 12.867], [5.035, 2.654, 8.111], [2.835, 10.273, 10.299], [0.943, 0.657, 5.821], [1.069, 8.797, 1.923], [2.173, 5.217, 7.327], [13.327, 6.672, 9.508], [4.217, 4.628, 2.99], [13.101, 2.642, 3.191], [0.712, 7.248, 12.506], [12.608, 4.102, 12.199], [13.236, 13.26, 2.627], [7.948, 4.949, 7.846], [6.755, 2.647, 1.268], [1.173, 8.879, 7.824], [4.535, 6.535, 12.161], [8.781, 1.447, 7.881], [11.703, 13.298, 12.697], [10.776, 3.723, 5.593], [7.662, 5.996, 2.413], [13.265, 3.264, 8.126], [4.678, 8.008, 7.709], [10.318, 6.969, 13.004], [2.61, 11.689, 1.768], [13.042, 11.109, 10.125], [11.372, 0.261, 5.637], [12.206, 10.57, 6.767], [4.235, 12.891, 4.91], [4.675, 11.805, 13.019], [5.573, 12.91, 9.149], [10.194, 3.698, 1.019], [13.676, 0.714, 10.183], [9.72, 7.193, 5.707], [13.114, 7.092, 5.99]], "Sb": [[13.623, 12.194, 8.005], [4.497, 1.763, 12.229], [8.134, 9.586, 8.426], [2.572, 2.292, 4.875], [3.614, 0.362, 9.885], [5.812, 4.988, 1.121], [5.652, 8.819, 11.857], [12.824, 8.346, 0.985], [9.851, 6.4, 10.666], [6.323, 1.034, 6.949], [7.817, 10.875, 0.191], [0.353, 1.227, 1.347], [6.364, 3.21, 10.555], [10.802, 8.799, 9.294], [4.836, 5.561, 9.913], [8.639, 4.952, 5.433], [2.102, 11.795, 4.128], [8.073, 9.61, 4.412], [6.518, 13.745, 12.968], [10.206, 12.626, 4.035], [7.206, 7.298, 9.988], [11.217, 1.159, 11.062], [4.75, 10.317, 6.759], [9.334, 3.532, 9.303], [4.824, 8.947, 2.286], [6.352, 7.28, 4.072], [2.648, 7.964, 0.078], [9.597, 13.386, 9.15], [2.151, 5.659, 2.058], [0.537, 4.232, 4.512]]}}, "run_times": ["melt and quench on a learned NEP in LAMMPS, and an anneal on PET-MAD-S 1.6, 6 runs (98 to 102 atoms): 1,419 to 1,705 s each on 4 vCPUs (AMD EPYC).", "r²SCAN+rVV10 relaxation in VASP, 6 runs (98 to 102 atoms): 1,032 to 5,428 s each on 16 vCPUs (AMD EPYC, Intel Xeon).", "r²SCAN response to a field in VASP, 3 runs (98 to 102 atoms): 2,212 to 3,683 s each on 16 vCPUs (AMD EPYC).", "r²SCAN+rVV10 force constants in VASP, 3 runs (98 to 102 atoms): 479 to 720 s each on 16 vCPUs (AMD EPYC).", "r²SCAN+rVV10 elastic constants in VASP, 6 runs (98 to 102 atoms): 884 to 1,763 s each on 16 vCPUs (AMD EPYC).", "HSE06 levels in VASP, 4 runs (98 to 102 atoms): 166 to 223 s each on 16 vCPUs (AMD EPYC).", "r²SCAN optical spectrum in VASP, 4 runs (98 to 102 atoms): 369 to 754 s each on 16 vCPUs (AMD EPYC, Intel Xeon).", "r²SCAN response to a field in VASP, with no result: 8,094 s on 16 vCPUs (AMD EPYC)."]}